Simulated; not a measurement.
{"formula": "Rb3Sr2CaCl9", "space_group": "P-3m1", "property": "Bader charges", "method": {"name": "r²SCAN+rVV10, with Bader's analysis of the density", "program": "our DFT code", "known_error": "In our tests on over 100 crystals, our DFT code's and VASP's mean charges of an element differed by 0.01 e in the median, and by about 0.3 e at most, in perchlorates, where our DFT code's match a calculation with all the electrons."}, "notes": ["A Bader charge is not an oxidation state: in a salt it's usually smaller, and in an alloy it also counts how the atoms share the space.", "Our own script averages the atoms' charges, and gives any maximum of the density on a bond between two like atoms of a non-metal or metalloid to those atoms.", "The remaining notes are on the crystal's structure and ground state.", "The gap of a halide in r²SCAN+rVV10 is typically 25 to 35% too narrow, by our tests."], "values": {"mean_charges_e": {"Rb": 0.91, "Sr": 1.6, "Ca": 1.58, "Cl": -0.84}, "mean_basin_volumes_Å3": {"Rb": 34.0, "Sr": 17.5, "Ca": 12.5, "Cl": 38.5}}, "structure": {"cell": {"a": 7.785, "c": 9.571}, "sites": [["Rb", "1a", 0, 0, 0], ["Rb", "2d", "1/3", "2/3", 0.3393], ["Sr", "2d", "1/3", "2/3", 0.8267], ["Ca", "1b", 0, 0, 0.5], ["Cl", "3e", 0.5, 0, 0], ["Cl", "6i", 0.1626, 0.8374, 0.6596]], "relaxed_in": "r²SCAN+rVV10", "starting_structure": "a calculated one from the Alexandria database"}, "ground_state": {"method": "r²SCAN+rVV10", "program": "our DFT code", "energy_above_hull_meV_per_atom": 74, "magnetic_order": "none"}, "run_times": {"this_property": ["Our DFT code, r²SCAN+rVV10 single point with Bader charges (15 atoms, 100 k-points): 35 s on 4 vCPUs (Intel Xeon)."]}}